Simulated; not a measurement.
{"formula": "NbCo2", "space_group": "P6_3/mmc", "property": "magnetic ordering temperature, exchange couplings and magnons", "method": {"name": "r²SCAN linear response, with a classical Monte Carlo", "program": "The DFT code and UppASD 6.0.2"}, "notes": ["The spins are turned slightly, with all the electrons free to relax, and the energy is mapped on E = −Σ J e·e over pairs of unit vectors, so a positive J favours parallel spins.", "The Curie–Weiss temperature is much rougher than an ordering temperature, and can have the wrong sign where couplings compete.", "A coupling's neighbours are the number of such pairs that an atom of its first site has, on average.", "An element's sites are numbered as they come in the structure.", "The remaining notes are on the crystal's structure and ground state.", "r²SCAN puts the magnetic metals Cr, Fe and Co too low in energy beside many of their compounds, so one that has been made can seem unstable, most of all where that element is among its competing phases.", "r²SCAN can give a metal moments that are too large, or that the real one lacks, and can choose the wrong order."], "caution": "Some of these results are doubtful; see the notes after them.", "values": {"curie_temperature_K": 1030, "mean_field_temperature_K": 1400, "curie_weiss_temperature_K": 1390, "model_keeps_the_order": true, "magnon_bandwidth_meV": 549, "spin_wave_stiffness_meV_Å2": 520, "exchange_stiffness_pJ_per_m": 20, "mean_spins_with_what_they_induce_μB": {"Co1": 1.88, "Co2": 1.93}, "chief_couplings": [{"pair": "Co2–Co2", "distance_Å": 2.36, "neighbours": 2, "J_meV": 75.4}, {"pair": "Co2–Co2", "distance_Å": 2.43, "neighbours": 2, "J_meV": 31.9}, {"pair": "Co2–Co2", "distance_Å": 4.15, "neighbours": 4, "J_meV": 8.5}, {"pair": "Co2–Co2", "distance_Å": 4.79, "neighbours": 4, "J_meV": -12.6}, {"pair": "Co2–Co2", "distance_Å": 4.79, "neighbours": 2, "J_meV": 6.9}, {"pair": "Co2–Co2", "distance_Å": 4.85, "neighbours": 2, "J_meV": -10.8}, {"pair": "Co1–Co2", "distance_Å": 2.42, "neighbours": 6, "J_meV": 40.5}, {"pair": "Co1–Co2", "distance_Å": 4.15, "neighbours": 12, "J_meV": 5.7}, {"pair": "Co1–Co1", "distance_Å": 3.95, "neighbours": 2, "J_meV": 23.1}]}, "structure": {"cell": {"a": 4.792, "c": 7.901}, "sites": [["Nb", "4f", "1/3", "2/3", 0.0598], ["Co", "2a", 0, 0, 0], ["Co", "6h", 0.8309, 0.6618, 0.25]], "relaxed_in": "r²SCAN", "starting_structure": "a calculated one from the Materials Project"}, "ground_state": {"method": "r²SCAN", "program": "dft", "energy_above_hull_meV_per_atom": 17, "magnetic_order": "ferromagnetic"}, "notes_on_the_results": {"notes": ["In this calculation it is a metal. The moment on Nb (0.36 μB) counts as induced, and not as a spin. Induced moments are by Hirshfeld's partitioning.", "All of one atom's couplings add up to: Co1 +385, Co2 +352 meV. The model fades them out between 12 and 24 Å, and each sum is of the faded ones, though the chief couplings are given whole.", "In the model this order is stable against every small turn, so no spiral, canting or other order lies lower.", "The magnons are from linear spin-wave theory without anisotropy. The higher magnons would be broadened by the electrons' spin flips.", "The response is on a k-mesh of 847 points, with a smearing of 0.1 eV.", "A metal's distant couplings converge slowly. In our test on 142 metals of up to 16 atoms, by the force theorem, a k-mesh 1.5 times as fine, with the couplings faded out by 36 Å, changed the mean-field temperature by a median 1%. It changed those stiffnesses and magnon speeds that we would give as values by a median 3%, and one in ten by over 14%, and it reversed the order's stability against small turns in 9 of the metals."]}, "run_times": {"this_property": ["r²SCAN single point (12 atoms, 144 k-points, spin-polarised, light settings): 47 s on 4 vCPUs (AMD EPYC).", "r²SCAN single point with exchange couplings (12 atoms, 847 k-points, spin-polarised): 13 min on 8 vCPUs (Intel Xeon).", "UppASD, classical Heisenberg Monte Carlo temperature scan with the model's ground state and spin waves (8 spins and 11,682 couplings per cell, supercells of some thousands of spins): 15 min on 4 vCPUs (Intel Xeon).", "Together these used 2.8 vCPU-hours."]}}